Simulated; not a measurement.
{"formula": "NiVO4", "space_group": "C2/m", "property": "orbital make-up of the electronic states", "method": {"name": "r²SCAN+U (U = 2.4 eV on Ni and 1 eV on V), with Löwdin's projections of the states", "program": "our DFT code", "known_error": "In our tests on eleven compounds of Cr to Ni, VASP's U, which acts on other orbitals than our DFT code's, gave the d states 1 to 9 points more of the valence edge, in one made the lowest empty state another band's, and moved the d states' centre up by up to 0.4 eV and the anion's p down by up to 0.6 in the five where those were compared, while another choice of orbitals often changes a share by 10 to 60% of itself."}, "notes": ["Our DFT code projects the states on free atoms' orbitals, made orthogonal by Löwdin's method, and our own script averages over energy, so counts and shares are approximate.", "A shell's centre is the mean energy of the middle 80% of its filled states, over all its element's atoms, and its marks are the means around their 10% and 90% points. Its count includes its share of the bonds, so a formally empty shell has one too.", "What a shell has below the lowest energy that is counted, as in the 2s bands of N, O and F, is left out, so its count can be short.", "Energies are from the Fermi level, and states are counted down to −12 eV. A shell may have gaps between its marks, so its centre is a mean and needn't be a level. Weight in a distant band can pull a mark far out, and the centre too.", "The U lowers the filled states of the shell that it acts on and raises the empty ones, so these figures depend on its size.", "Densities of states are of both spins, and are converged to about 5%, except beside narrow peaks and in dips. Those at the Fermi level are averaged over about 0.1 eV, so beside a steep edge they take in its tail.", "The rest of the states lies in shells that aren't named, such as most elements' outer s, or in no orbital, as between the atoms. Most metals' empty p shells aren't projected on, so their neighbours' counts and shares take in part of that weight.", "The remaining notes are on the crystal's structure and ground state.", "r²SCAN+U can choose the wrong magnetic order, or give one to a crystal that really has none."], "caution": "The crystal's structure or ground state is in some doubt; see the notes after the results.", "values": {"filled_shells": {"Ni 3d": {"electrons_per_atom": 8.0, "centre_eV": -3.47, "lower_mark_eV": -5.9, "upper_mark_eV": -1.2}, "V 3d": {"electrons_per_atom": 2.9, "centre_eV": -3.76, "lower_mark_eV": -5.7, "upper_mark_eV": -1.7}, "O 2p": {"electrons_per_atom": 4.8, "centre_eV": -3.1, "lower_mark_eV": -5.7, "upper_mark_eV": -0.9}}, "states_at_the_fermi_level_per_eV_per_atom": 0.17, "mean_states_per_eV_per_atom_in_ranges_from_the_fermi_level": {"−1.5 to 0 eV": 0.67, "−0.3 to 0 eV": 0.25, "0 to 0.3 eV": 0.069, "0 to 1.5 eV": 0.084}, "shares_at_the_fermi_level_percent": {"O 2p": 65, "Ni 3d": 28, "V 3d": 3, "the rest": 4}, "states_at_the_fermi_level_per_eV_per_atom_of_its_element": {"Ni 3d": 0.29, "V 3d": 0.03, "O 2p": 0.16}}, "structure": {"cell": {"a": 11.467, "b": 3.68, "c": 6.596, "beta": 106.65}, "sites": [["Ni", "4i", 0.2058, 0, 0.3141], ["V", "4i", 0.1039, 0, 0.7407], ["O", "4i", 0.0503, 0, 0.3488], ["O", "4i", 0.1393, 0, 0.9963], ["O", "4i", 0.2596, 0, 0.6488], ["O", "4i", 0.3675, 0, 0.3072]], "relaxed_in": "r²SCAN+U (U = 2.4 eV on Ni and 1 eV on V)", "starting_structure": "a calculated one from the Alexandria database"}, "ground_state": {"method": "r²SCAN+U", "program": "our DFT code", "energy_above_hull_meV_per_atom": 125, "magnetic_order": "ferromagnetic", "kind_of_order_is_decided_in_this_method": false}, "notes_on_the_results": {"notes": ["Within 1.5 eV of the Fermi level the density of states, per eV and atom and averaged over about 0.1 eV, is highest (1.10) at −1.35 eV. Within 1.5 eV of the Fermi level it is lowest (0.054) at +0.20 eV.", "The remaining notes are on the crystal's structure and ground state.", "The magnetic order is undecided, since the lowest states are too close to rank with confidence.", "The electrons with a U may settle in several states, and this is the lowest that a search found in this cell.", "The crystal comes out as a metal with its U, which suits insulators: a U favours moments, and an order of charges or orbitals that would open a gap can be missed."]}, "run_times": {"this_property": ["Our DFT code, r²SCAN+U single point with density of states (12 atoms, 600 k-points, 3,971-point k-mesh for the density of states, spin-polarised): 1.9 min on 16 vCPUs (AMD EPYC)."]}}